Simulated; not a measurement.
{"formula": "VIrP", "space_group": "Pnma", "property": "Mössbauer parameters", "of": {"nucleus": "193Ir"}, "method": {"name": "r²SCAN", "program": "dft", "known_error": "These runs use the DFT code's usual PAW data, as the ground state did."}, "notes": ["The hyperfine field rests on the calculated magnetic order, leaves out its orbital and dipolar parts, which can be as large, and isn't given as a value. It has hardly been tested at this nucleus, and may be several times off.", "Spin–orbit coupling is left out, which can move the gradients at and beside Ir. In our tests it moved some heavy elements' by next to nothing, and Bi's in Bi₂Se₃ by over half.", "The gradients are those of the magnetic state, whose order, uneven filling of the orbitals or slight distortion can give a site a gradient or an asymmetry that the structure's symmetry forbids.", "The remaining notes are on the crystal's structure and ground state.", "r²SCAN can choose the wrong magnetic order, or give one to a crystal that really has none."], "caution": "The crystal's structure or ground state is in some doubt; see the notes after the results.", "values": {"sites": {"Ir": {"isomer_shift_mm_per_s": -0.29, "quadrupole_splitting_mm_per_s": -0.9, "Vzz_1e21_V_per_m2": -5.69, "asymmetry": 0.41, "Vzz_axis": "along c", "contact_hyperfine_field_T": null}}}, "structure": {"cell": {"a": 6.172, "b": 3.767, "c": 6.973}, "sites": [["V", "4c", 0.028, 0.25, 0.1685], ["Ir", "4c", 0.1464, 0.25, 0.5666], ["P", "4c", 0.2585, 0.25, 0.8782]], "relaxed_in": "r²SCAN", "starting_structure": "a calculated one from the Alexandria database"}, "ground_state": {"method": "r²SCAN", "program": "dft", "energy_above_hull_meV_per_atom": 0, "magnetic_order": "antiferromagnetic"}, "notes_on_the_results": {"notes": ["The parameters are for atoms at rest. Velocities are for the γ ray of 73 keV. The splitting has the sign of eQVzz, for the ground level's tabulated quadrupole moment Q of +751 mb (Stone, IAEA, INDC(NDS)-0833, 2021).", "At Ir the calculation gives a contact hyperfine field of size 8.4 T.", "By Löwdin's projections in the DFT code, Ir's d orbitals hold 8.11 electrons, and dxy + dx²−y² − (dxz + dyz)/2 − dz² is +0.04, with z along the axis of Vzz. These counts move charge from anions to cations, so they compare only between sites with like neighbours, and to about 0.03 electron. A positive imbalance makes Vzz more positive, but uneven p orbitals, which aren't counted, often outweigh it.", "The isomer shift is against Ir metal, from the density at the nucleus by a straight line that is fitted to the measured shifts of 7 sites. So few sites make the known error itself unsure, and five of them are complex ions, which we calculated in salts of our own choice.", "The remaining notes are on the crystal's structure and ground state.", "Calculated moments can open a gap as narrow as this crystal's in one that is really a metal, as r²SCAN's do in TaSe₂, though a real gap may also be wider."]}, "run_times": {"this_property": ["r²SCAN single point with electric field gradients (12 atoms, 224 k-points, spin-polarised): 2.4 min on 4 vCPUs (Intel Xeon).", "r²SCAN single point (12 atoms, 224 k-points, spin-polarised): 1.8 min on 4 vCPUs (AMD EPYC).", "Together these used 17 vCPU-minutes."]}}